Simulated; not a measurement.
{"formula": "Ca2SeS", "space_group": "R-3m", "property": "spin–orbit splittings at the band edges", "method": {"name": "r²SCAN with spin–orbit coupling", "program": "dft", "known_error": "In our tests on 11 semiconductors with no atom heavier than tellurium, r²SCAN's split-off energies were typically 5% under the measured ones (in Carrier and Wei, arXiv:cond-mat/0403409), while its gaps are usually too narrow, and its spin splittings have had only one test against measurement (Sakano et al., arXiv:1205.3005)."}, "notes": ["The bands, and so the gap, were made self-consistent with spin–orbit coupling, with no atom moved.", "The crystal has an inversion, which with time reversal keeps every level twofold, so no band's spins are split.", "Coordinates of k are in the reciprocal axes of the conventional cell.", "The remaining notes are on the crystal's structure and ground state.", "The gap in r²SCAN is typically 20 to 30% too narrow, by our tests."], "structure": {"cell": {"a": 4.11, "c": 20.158}, "sites": [["Ca", "6c", 0, 0, 0.2471], ["Se", "3a", 0, 0, 0], ["S", "3b", 0, 0, 0.5]], "relaxed_in": "r²SCAN", "starting_structure": "a calculated one from the Alexandria database"}, "values": {"r²SCAN_gap_without_the_coupling_eV": 2.55, "r²SCAN_gap_with_the_coupling_eV": 2.45, "valence_top_at": "Γ", "conduction_bottom_at": "zone-boundary point k = (0, 0.5, 1)", "valence_split_off_energy_eV": 0.28, "valence_spin_splitting_meV": 0, "valence_spin_splitting_coefficient_α_eV_Å": 0, "conduction_spin_splitting_meV": 0, "conduction_spin_splitting_coefficient_α_eV_Å": 0}, "ground_state": {"method": "r²SCAN", "program": "dft", "energy_above_hull_meV_per_atom": 7, "magnetic_order": "none"}, "notes_on_the_results": {"notes": ["Without the coupling, the valence edge at Γ has three levels within 111 meV. With it, the second pair of levels there lies 83 meV lower than the first, and the third 340 meV lower. That fits one threefold level which the crystal field has split, with a split-off energy of 283 meV, though the levels' orbitals weren't examined.", "Without the coupling, the conduction edge isn't a threefold level that lies clear of the other bands, so it gets no split-off energy."]}, "run_times": {"this_property": ["r²SCAN+SOC single point with band energies (4 atoms, 108 k-points, with a search for the band edges over many further k-points): 7 s on 16 vCPUs (AMD EPYC)."]}}